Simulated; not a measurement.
{"formula": "HgIn", "space_group": "R-3m", "property": "optical response and colour of a metal", "method": {"name": "r²SCAN", "program": "dft", "known_error": "In our tests on 21 metals, its reflectance near 633 nm missed the measured one by 4 percentage points in the median, but by 19 to 28 in copper, TiN and AuAl₂, and in an earlier test by 38 in VN."}, "notes": ["The spectrum is that of independent particles, without local fields or spin–orbit coupling. The free electrons' damping isn't calculated, but taken as 0.1 eV. The transitions between bands are smeared by 0.1 eV, and their lifetimes, which would smooth peaks and dips, are left out.", "A reflectance is a flat surface's at normal incidence, and the colour is that of its mirror reflection in daylight. They and ε are means over polarisations. The film is free-standing and has that mean ε, and the sunlight is AM1.5G. The sphere is far smaller than the wavelength, and a value for a range is a mean over photon energy. The dip is the lowest clear local minimum from 390 to 750 nm, and its place is only rough.", "The lowest plasmon is taken as the first energy at which ε₁ rises through zero with an ε₂ under 2, or under 5 if that zero is sharp. The strongest peak of energy loss can lie far higher. Over 8 eV ε₁ often grazes zero, so the plasmon can be many eV wide, and another zero could have counted. Its energy hasn't been tested against measurement."], "caution": "The crystal's structure or ground state is in some doubt; see the notes after the results.", "values": {"unscreened_plasma_energy_of_free_electrons_eV": 9.22, "least_unscreened_plasma_energy_over_polarisations_eV": 8.99, "polarisation_of_plasmon_and_onset": "none, as they are those of the mean ε", "lowest_plasmon_eV": 9.31, "interband_onset_eV": null, "reflectance_percent": {"450 nm": 79, "550 nm": 70, "633 nm": 75, "650 nm": 77}, "permittivity_at_633_nm": {"ε1": -17, "ε2": 15}, "dip_in_reflectance": {"wavelength_nm": 560, "reflectance_percent": 69}, "interband_ε2": {"0.5 eV": 39, "0.75 eV": 42, "1 eV": 17, "1.25 eV": 14, "1.5 eV": 13, "2 eV": 14, "3 eV": 6.8, "5 eV": 1.8}, "plasmonic_quality_−ε1/ε2_at_633_nm": 1.2, "colour_CIELAB": {"L*": 88, "a*": 3, "b*": -5, "C*": 6}, "sunlight_absorbed_by_an_opaque_piece_percent": 17, "daylight_through_a_10_nm_film_percent": 21, "width_of_hyperbolic_range_eV": 0.0, "absorption_of_a_small_sphere_in_water_um2_per_um3": {"400 to 700 nm": 11, "700 to 1350 nm": 1.7}, "mean_interband_ε2_from_800_to_2500_nm": 26}, "structure": {"cell": {"a": 3.714, "c": 12.943}, "sites": [["Hg", "3a", 0, 0, 0], ["In", "3b", 0, 0, 0.5]], "relaxed_in": "r²SCAN", "starting_structure": "a measured one from the Crystallography Open Database"}, "ground_state": {"method": "r²SCAN", "program": "dft", "energy_above_hull_meV_per_atom": 0, "magnetic_order": "none"}, "notes_on_the_results": {"notes": ["The free electrons' plasma energy is 9.22 eV (9.0 across c and 9.7 along c). With the transitions between bands, the lowest plasmon lies at 9.31 eV, where the mean ε₁ rises through zero and ε₂, with the free electrons' part, is 0.88.", "Up to 8 eV, the mean ε₂ of the transitions between bands has local peaks of 57 at 0.6 eV and 17 at 2.3 eV. It is already over 1 at 0.3 eV, the lowest energy that is looked at, so no onset is given. A clear window, in which it stays under 1 just above the plasmon, is looked for only where the plasmon lies under 5 eV.", "At 633 nm, depending on the polarisation, it reflects 72% across c and 80% along c, a contrast of 8 points.", "The absorption of a small sphere of it in water has no strong, clear peak between 0.5 and 5 eV, but rises to 185 μm² per μm³ by 5 eV. The sphere's plasmon needs ε₁ near −3.5 and a small ε₂.", "The remaining notes are on the crystal's structure and ground state.", "Its volume ends 6% larger than in the measured structure from which it began, which is beyond the usual error."]}, "run_times": {"this_property": ["r²SCAN single point with independent-particle optics (2 atoms, 1,372 k-points, 16 empty bands): 4.6 min on 4 vCPUs (AMD EPYC)."]}}